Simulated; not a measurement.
{"formula": "FeOs2Be3", "space_group": "P6_3/mmc", "property": "orbital make-up of the electronic states", "method": {"name": "r²SCAN, with Löwdin's projections of the states", "program": "our DFT code", "known_error": "In our tests on 61 crystals, our DFT code and VASP agreed within 0.05 eV on a centre and 1 point on a share nine times in ten, but another choice of orbitals often changes a share by 10 to 60% of itself, and typically moves a centre by 0.1 eV, or by 0.3 for an early metal's d and 0.7 for a metal's p."}, "notes": ["Our DFT code projects the states on free atoms' orbitals, made orthogonal by Löwdin's method, and our own script averages over energy, so counts and shares are approximate.", "A shell's centre is the mean energy of the middle 80% of its filled states, over all its element's atoms, and its marks are the means around their 10% and 90% points. Its count includes its share of the bonds, so a formally empty shell has one too.", "Energies are from the Fermi level, and states are counted down to −12 eV. A shell may have gaps between its marks, so its centre is a mean and needn't be a level. Weight in a distant band can pull a mark far out, and the centre too.", "Densities of states are of both spins, and are converged to about 5%, except beside narrow peaks and in dips. Those at the Fermi level are averaged over about 0.1 eV, so beside a steep edge they take in its tail.", "The rest of the states lies in shells that aren't named, such as most elements' outer s, or in no orbital, as between the atoms. Most metals' empty p shells aren't projected on, so their neighbours' counts and shares take in part of that weight.", "These states are calculated without spin–orbit coupling, which would split Os 5d.", "The remaining notes are on the crystal's structure and ground state.", "r²SCAN puts the magnetic metals Cr, Fe and Co too low in energy beside many of their compounds, so one that has been made can seem unstable, most of all where that element is among its competing phases.", "r²SCAN can give a metal moments that are too large, or that the real one lacks, and can choose the wrong order."], "structure": {"cell": {"a": 4.447, "c": 7.102}, "sites": [["Fe", "2a", 0, 0, 0], ["Os", "4f", "1/3", "2/3", 0.0607], ["Be", "6h", 0.8275, 0.655, 0.25]], "relaxed_in": "r²SCAN", "starting_structure": "a calculated one, made by putting other elements into a structure from the Materials Project or the Crystallography Open Database and relaxing it with the learned potential PET-OMat"}, "values": {"filled_shells": {"Fe 3d": {"electrons_per_atom": 6.8, "centre_eV": -2.86, "lower_mark_eV": -5.4, "upper_mark_eV": -0.8}, "Os 5d": {"electrons_per_atom": 6.8, "centre_eV": -3.81, "lower_mark_eV": -6.5, "upper_mark_eV": -0.9}}, "states_at_the_fermi_level_per_eV_per_atom": 0.67, "mean_states_per_eV_per_atom_in_ranges_from_the_fermi_level": {"−1.5 to 0 eV": 0.49, "−0.3 to 0 eV": 0.54, "0 to 0.3 eV": 0.58, "0 to 1.5 eV": 0.62}, "shares_at_the_fermi_level_percent": {"Os 5d": 55, "Fe 3d": 29, "the rest": 16}, "states_at_the_fermi_level_per_eV_per_atom_of_its_element": {"Fe 3d": 1.17, "Os 5d": 1.1}}, "ground_state": {"method": "r²SCAN", "program": "our DFT code", "energy_above_hull_meV_per_atom": 119, "magnetic_order": "antiferromagnetic"}, "notes_on_the_results": {"notes": ["Within 1.5 eV of the Fermi level the density of states, per eV and atom and averaged over about 0.1 eV, is highest (0.96) at +0.75 eV. It stays above half of that from −0.18 to +0.97 eV. Within 1.5 eV of the Fermi level it is lowest (0.24) at −0.35 eV."]}, "run_times": {"this_property": ["Our DFT code, r²SCAN single point with density of states (12 atoms, 405 k-points, 2,890-point k-mesh for the density of states, spin-polarised): 47 s on 16 vCPUs (Intel Xeon)."]}}